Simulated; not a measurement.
{"series": "Al(CH3CH(CH2)CH3)2(CH2CHCH2)* → Al(CH3CH(CH2)CH3)(CH2CHCH2)* + CH3CH(CH2)CH3* (CH3CH(CH2)CH3 is isobutyl, C4H9), on the clean faces of conductors", "what_changes": "the face", "about": "These values are gathered from the members' own records, and the series may have further members that aren't given here. A pair of members is compared in the methods that have both. The methods disagree on it if two put it in opposite orders, each by more than any stated margin, and it's otherwise too close to tell if one is within that margin. Signs are counted likewise. A percentage is null where the mean size is within the margin. Agreement between methods doesn't show that they're right.", "quantities": [{"quantity": "the reaction's energy, in eV", "methods_and_checks": ["Plane-wave PAW DFT. rev-vdW-DF2 made the structures and vibrations, from starts that learned potentials proposed, and r²SCAN+rVV10, optB88-vdW and RPBE are single points on those structures. optB88-vdW is close kin to rev-vdW-DF2, so their agreement shows little, and RPBE has no dispersion, so it binds large fragments too weakly. A star marks what is adsorbed. Each fragment is alone in its cell on a clean face, where a film that grows is crowded and rough. Energies are electronic, with no zero-point energy unless they say so. Against 9 binding energies of H, O and small molecules on Ru, Rh and Ir, derived from measurements, the mean absolute error was 0.33 eV (29% of the mean size) in rev-vdW-DF2, 0.49 (43%) in r²SCAN+rVV10, 0.33 (29%) in optB88-vdW and 0.29 (25%) in RPBE. In rev-vdW-DF2, all of them were too strong. RPBE's error is mostly that of NH₃ and two alkanes, which it binds too weakly or not at all. In rev-vdW-DF2, 7 differences between them of over 0.2 eV (0.61 on average) were 25% off, and 100% had the right sign. So rev-vdW-DF2 missed our pass mark (0.2 eV and 25%, with differences under 50% off and 85% right in sign). Trends between faces are barely tested. No measured case had a halogen, a precursor or a large ligand, or was on Mo or a compound. In all 26 whole reactions that were checked against tabulated enthalpies (of metal halides, carbonyls and RuO₄), all four methods put the way from the gaseous precursor to the film too far uphill, by a mean 1.6 to 1.9 eV a molecule (47% to 57% of the mean size). Their spread doesn't show this error, and how it's shared among the steps is unknown."], "members": [{"member": "CoAl(110)", "note": "Al(CH3CH(CH2)CH3)2(CH2CHCH2)* had the program's warning on its electronic state: unconfirmed nonmagnetic state. Al(CH3CH(CH2)CH3)2(CH2CHCH2)* is 0.27 eV higher in rev-vdW-DF2 in the lowest pose found with no bond past the usual limit.", "rev-vdW-DF2": -0.31, "r²SCAN+rVV10": -0.5, "optB88-vdW": -0.15, "RPBE": -0.51}, {"member": "IrAl(110)", "note": "Al(CH3CH(CH2)CH3)2(CH2CHCH2)* has a pose 0.27 eV lower in rev-vdW-DF2 that counts as broken, though its Al–C distance is only 2.77 Å, so its energy depends on where a bond is taken to end.", "rev-vdW-DF2": -0.59, "r²SCAN+rVV10": -0.6, "optB88-vdW": -0.51, "RPBE": -1.01}, {"member": "NiAl(100)", "rev-vdW-DF2": -0.6, "r²SCAN+rVV10": -0.57, "optB88-vdW": -0.55, "RPBE": -0.96}, {"member": "NiAl(110)", "rev-vdW-DF2": -0.01, "r²SCAN+rVV10": 0.02, "optB88-vdW": -0.09, "RPBE": -0.14}, {"member": "Ni₂Al₃(10-11)", "rev-vdW-DF2": -0.54, "r²SCAN+rVV10": -0.57, "optB88-vdW": -0.52, "RPBE": -0.7}, {"member": "RhAl(110)", "note": "Al(CH3CH(CH2)CH3)2(CH2CHCH2)* is 0.30 eV higher in rev-vdW-DF2 in the lowest pose found with no bond past the usual limit.", "rev-vdW-DF2": -0.04, "r²SCAN+rVV10": -0.03, "optB88-vdW": -0.06, "RPBE": -0.06}], "agreement": {"margin": 0.05, "all methods but RPBE": {"on_each_member's_sign": {"agree": 4, "disagree": 0, "too_close_to_tell": 2}, "on_each_pair's_order": {"agree": 11, "disagree": 0, "too_close_to_tell": 4}}, "all methods": {"on_each_member's_sign": {"agree": 4, "disagree": 0, "too_close_to_tell": 2}, "on_each_pair's_order": {"agree": 11, "disagree": 0, "too_close_to_tell": 4}}, "r²SCAN+rVV10 against rev-vdW-DF2": {"on_each_member's_sign": {"agree": 4, "disagree": 0, "too_close_to_tell": 2}, "on_each_pair's_order": {"agree": 11, "disagree": 0, "too_close_to_tell": 4}, "mean_difference": -0.0267, "mean_absolute_difference_as_percent_of_the_mean_size": 14.4, "mean_absolute_difference_in_changes_between_members_as_percent_of_their_mean_size": 26.9}, "optB88-vdW against rev-vdW-DF2": {"on_each_member's_sign": {"agree": 4, "disagree": 0, "too_close_to_tell": 2}, "on_each_pair's_order": {"agree": 11, "disagree": 0, "too_close_to_tell": 4}, "mean_difference": 0.035, "mean_absolute_difference_as_percent_of_the_mean_size": 19.6, "mean_absolute_difference_in_changes_between_members_as_percent_of_their_mean_size": 31.7}, "RPBE against rev-vdW-DF2": {"on_each_member's_sign": {"agree": 4, "disagree": 0, "too_close_to_tell": 2}, "on_each_pair's_order": {"agree": 12, "disagree": 0, "too_close_to_tell": 3}, "mean_difference": -0.215, "mean_absolute_difference_as_percent_of_the_mean_size": 61.7, "mean_absolute_difference_in_changes_between_members_as_percent_of_their_mean_size": 56.5}}}, {"quantity": "the barrier, as the rise from the reactants to the highest of them, the top and the products, in eV", "methods_and_checks": ["Plane-wave PAW DFT. rev-vdW-DF2 made the structures and vibrations, from starts that learned potentials proposed, and r²SCAN+rVV10, optB88-vdW and RPBE are single points on those structures. optB88-vdW is close kin to rev-vdW-DF2, so their agreement shows little, and RPBE has no dispersion, so it binds large fragments too weakly. A star marks what is adsorbed. Each fragment is alone in its cell on a clean face, where a film that grows is crowded and rough. Energies are electronic, with no zero-point energy unless they say so. Against 15 barriers of small molecules on Ru, Rh, Ir and NiAl, derived from measurements (three are those of functionals that match molecular beams, one of them RPBE), the mean absolute error was 0.41 eV (46% of the mean size) in rev-vdW-DF2, 0.50 (55%) in r²SCAN+rVV10, 0.35 (39%) in optB88-vdW and 0.16 (18%) in RPBE. On average rev-vdW-DF2 put the 7 from the gas 0.56 eV (77%) too low, the 5 splittings on the surface 0.29 eV (31%) too low and the 3 recombinations 0.28 eV (22%) too high. In rev-vdW-DF2, 29 differences between them of over 0.2 eV (0.87 on average) were 58% off, and 86% had the right sign. So rev-vdW-DF2 missed our pass mark (0.2 eV and 25%, with differences under 50% off and 85% right in sign). RPBE met it. Trends between faces are barely tested. No measured case had a halogen, a precursor or a large ligand, or was on Mo or a silicide. In all 26 whole reactions that were checked against tabulated enthalpies (of metal halides, carbonyls and RuO₄), all four methods put the way from the gaseous precursor to the film too far uphill, by a mean 1.6 to 1.9 eV a molecule (47% to 57% of the mean size). Their spread doesn't show this error, and how it's shared among the steps is unknown."]}]}